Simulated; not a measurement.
{"formula": "AgCo2GaF8", "space_group": "C2/m", "property": "altermagnetism and spin splitting", "method": {"name": "r²SCAN+U (U = 2.3 eV on Co)", "program": "dft", "known_error": "Its classing of a given order agreed with a second analysis for all 137 antiferromagnets in our tests, so it is as sure as the calculated order and structure."}, "notes": ["These values belong to the calculated collinear order, which may well not be the real one, and another order would have others.", "The remaining notes are on the crystal's structure and ground state.", "In our tests on five chlorides and bromides, the gap in r²SCAN with a U was up to 1.5 eV too narrow. We have tested no fluoride, whose gap may be several eV too narrow.", "r²SCAN+U can choose the wrong magnetic order, or give one to a crystal that really has none.", "With a U, an order of the d orbitals can distort a crystal far more than it really does."], "structure": {"cell": {"a": 6.673, "b": 6.845, "c": 6.606, "beta": 90.35}, "sites": [["Ag", "2a", 0, 0, 0], ["Co", "4i", 0.4992, 0, 0.2511], ["Ga", "2c", 0, 0, 0.5], ["F", "4g", 0, 0.3266, 0], ["F", "4h", 0, 0.2864, 0.5], ["F", "4i", 0.2021, 0, 0.6989], ["F", "4i", 0.2027, 0, 0.3039]], "relaxed_in": "r²SCAN+U (U = 2.3 eV on Co)", "starting_structure": "a calculated one from the Alexandria database"}, "values": {"is_altermagnet": false, "largest_spin_moment_within_a_sphere_μB": 2.64}, "ground_state": {"method": "r²SCAN+U", "program": "dft", "energy_above_hull_meV_per_atom": 75, "magnetic_order": "antiferromagnetic"}, "notes_on_the_results": {"notes": ["In the calculated order, spins are opposed in all of the Co–Co pairs at 3.29 Å and in all at 3.32 Å. The real crystal's pattern can be another.", "It isn't an altermagnet, since an inversion takes one spin's atoms to the other's, which makes the two spins' bands the same at every k-point. None of the orders that were searched is one.", "The remaining notes are on the crystal's structure and ground state.", "The crystal's structure is within 0.1 Å of space group Cmmm.", "The crystal's relaxation began in space group Cmmm with 12 atoms in the primitive cell, and didn't keep that symmetry."]}}